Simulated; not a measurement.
{"material": "amorphous SiO₂/largely crystalline HfO₂ with an oxide layer of 75% Ta and 25% Ca", "family": "dipole layers between amorphous silica and largely crystalline hafnia", "design": {"dopant": "Ca", "codopant": "Ta", "share": 75}, "added_cations_1e14_per_cm2": {"Ca": 1.81, "Ta": 5.44}, "method": "Learned potentials made this structure. NEP89 quenched the two films, and PET-MAD relaxed them, and then, with every mass set to 25 u, melted the middle of the stack at 5000 K, held it at 3200 K for 4.5 ps, cooled it to 1400 K in 9 ps and then to 100 K, and relaxed it. r²SCAN at 500 eV (PAW, Γ point, dipole correction) then relaxed it for up to 12 steps, towards 0.12 eV/Å. Atoms tagged 0 stayed where the potentials put them, and those tagged 2 moved as one body. The undoped stacks' and crystalline oxides' values were calculated beforehand in the DFT code, with the same PAW files. A threshold shift is the vacuum step of a blank, which is the same stack with a layer of HfO₂, less this stack's.", "check_against_measurements": "This method missed its check: for six elements, differences between mean shifts were 0.32 V off, where 0.25 was allowed and predicting no change gives 0.44. That supports a large change's direction, and not its size. The other quantities are unchecked. No measured shift was compared for Ca.", "limits": "There is no silicon channel, gate metal or fixed charge, and the layer was put at the interface by hand. The potentials have no explicit long-range electrostatics. PET-MAD's energies favour large dipoles more than r²SCAN's do, so it probably exaggerates differences between layers. The slab's free faces can set its gap. The melt's height is fixed by an assumed volume for each oxide, which the added thickness mostly repeats.", "note": "This is one small glass. Its step scatters from glass to glass by 0.6 to 1.2 V, depending on the layer, so only the mean of many is a prediction. A state's shares are as the DFT code divides it among the atoms, and another division would give other shares.", "zero_of_the_shifts": "The blank only adds HfO₂ to HfO₂, which should shift nothing, yet its vacuum step lies 0.26 ± 0.05 V from that of the stack with no layer, for an unknown cause. So the zero of these shifts is unsure by about that much, and those from the blank were mostly more negative than the measured ones.", "threshold_shift_of_all_cells_V": {"mean": -0.268, "standard_error": 0.07, "cells": 128, "mean_from_the_stack_with_no_layer": -0.003}, "r2SCAN": {"vacuum_step_hafnia_less_silica_eV": 0.445, "slab_gap_eV": 3.129, "highest_filled_state_shares": {"O": 0.95, "Si": 0.0, "Hf": 0.05, "Ca": 0.0, "Ta": 0.0}, "lowest_empty_state_shares": {"O": 0.34, "Si": 0.02, "Hf": 0.02, "Ca": 0.0, "Ta": 0.62}, "threshold_shift_V": -1.413, "largest_force_left_eV_per_angstrom": 0.628, "dopants": {"Ca": {"effective_coordination_number": 4.93, "oxygen_bond_angstrom": 2.311, "share_of_its_oxygens_on_Si": 0.33, "share_of_its_oxygens_on_Hf": 0.56}, "Ta": {"effective_coordination_number": 5.22, "oxygen_bond_angstrom": 1.958, "share_of_its_oxygens_on_Si": 0.22, "share_of_its_oxygens_on_Hf": 0.59}}, "Si_O_Si_bridges": 44, "oxygens_on_one_Si": 8, "O_O_bonds": 0}, "structure_from_the_learned_potentials": {"cell_angstrom": [10.5, 10.5, 29.0], "elements": "O O O Si O O Si O O Si Si Si O O Si Si O Si O Si O Si Si Si O O Si O Si O O O Si Si O O Si O O Si O O Si O O O O O O O O O O Si O Si Si O O Si O O O O O O O O Si O O O O Hf Hf O O O O O O O O Hf Hf O O Hf O O O Hf O O O O Hf Hf O O O O Hf O Hf O O O Hf O Hf Hf O O O O O Hf Hf Hf O O O Hf Hf O O Hf O Hf O O O Hf O Hf O O O O Hf O Hf O O Ca Ta O O O Ca O Ta O O O O O O Ta Ta O Ta O Ta O O O O", "tags": "0110111100111100010000100000110111010111101111010000110011100111100010102121122122212112121111111122221112222122121112211221221112222211211222111111111111111111111111111", "positions_angstrom": [[9.99, 1.163, 5.289], [6.997, 1.085, 10.881], [5.078, 6.91, 13.472], [6.334, 0.602, 7.079], [10.332, 8.234, 9.193], [8.911, 3.786, 14.584], [9.404, 5.004, 13.642], [0.546, 9.372, 11.305], [8.33, 4.993, 7.782], [7.31, 4.896, 9.046], [0.155, 1.725, 9.203], [4.131, 7.712, 9.717], [8.428, 9.477, 10.611], [0.233, 2.903, 10.336], [10.016, 8.405, 7.67], [2.273, 7.023, 6.899], [2.165, 5.665, 6.001], [8.075, 6.497, 11.519], [5.89, 4.426, 8.366], [10.462, 2.546, 6.079], [2.137, 4.033, 8.071], [7.879, 7.685, 5.856], [3.869, 3.107, 12.341], [8.198, 4.75, 6.165], [9.816, 9.944, 7.169], [5.176, 10.099, 6.527], [4.969, 8.501, 6.749], [7.59, 0.715, 6.061], [6.579, 2.64, 11.237], [7.479, 6.177, 10.021], [8.616, 7.689, 7.294], [4.937, 2.749, 11.153], [0.99, 3.878, 11.398], [9.823, 8.585, 10.647], [2.608, 6.528, 8.424], [7.364, 3.627, 10.187], [9.007, 10.452, 5.844], [3.813, 1.995, 13.53], [2.285, 3.021, 11.912], [7.872, 0.299, 9.771], [2.599, 0.171, 11.816], [3.49, 7.952, 6.305], [4.886, 5.415, 14.07], [9.53, 7.211, 11.401], [9.202, 1.085, 9.461], [1.728, 1.412, 15.548], [8.546, 9.016, 5.092], [0.175, 4.462, 12.67], [6.987, 0.029, 8.444], [0.841, 7.789, 6.949], [8.214, 6.169, 5.322], [1.482, 3.083, 5.718], [4.029, 5.999, 10.026], [5.659, 8.064, 12.502], [6.249, 7.796, 6.011], [5.566, 3.624, 6.967], [2.691, 5.204, 9.292], [7.222, 7.644, 12.246], [1.333, 0.598, 9.474], [2.477, 4.132, 6.486], [10.492, 2.224, 7.661], [6.926, 2.682, 12.838], [4.99, 8.137, 11.03], [2.815, 8.783, 9.867], [4.248, 4.568, 12.839], [5.664, 2.043, 7.279], [4.088, 3.887, 6.338], [4.992, 8.235, 8.338], [1.89, 9.957, 10.544], [6.736, 4.058, 5.918], [1.623, 5.068, 10.481], [9.41, 3.754, 5.735], [3.713, 0.297, 21.894], [7.362, 9.404, 18.296], [2.3, 5.554, 22.379], [2.088, 2.207, 20.374], [2.22, 9.254, 20.393], [8.921, 2.055, 23.858], [8.923, 9.051, 23.859], [2.469, 5.396, 20.265], [1.185, 0.304, 22.093], [6.436, 3.806, 22.094], [0.864, 9.055, 23.905], [2.496, 9.806, 16.682], [10.217, 0.304, 23.486], [7.17, 3.19, 17.206], [8.718, 7.82, 17.73], [2.302, 9.054, 22.379], [1.814, 0.41, 18.386], [8.922, 5.556, 23.861], [4.438, 1.656, 19.416], [6.94, 4.736, 18.661], [3.597, 8.001, 16.055], [1.276, 7.39, 15.032], [0.024, 5.916, 19.9], [0.472, 9.669, 16.367], [1.73, 7.145, 19.309], [5.258, 2.125, 17.573], [8.965, 7.298, 21.901], [3.671, 9.052, 23.852], [8.965, 0.3, 21.902], [0.863, 2.055, 23.906], [0.45, 0.038, 19.781], [3.217, 6.205, 17.929], [9.96, 7.751, 15.959], [6.437, 0.306, 22.093], [3.712, 3.801, 21.895], [1.184, 3.804, 22.091], [4.965, 7.304, 23.48], [0.09, 8.532, 19.632], [7.553, 9.055, 22.386], [2.3, 2.055, 22.378], [7.768, 8.819, 20.186], [6.111, 2.054, 23.907], [5.365, 9.103, 19.155], [5.706, 1.964, 15.488], [1.407, 4.527, 15.885], [4.964, 0.303, 23.479], [10.217, 3.804, 23.485], [10.489, 3.887, 20.125], [9.477, 6.317, 14.58], [1.186, 7.303, 22.092], [6.438, 7.306, 22.095], [3.263, 3.59, 19.565], [4.965, 3.804, 23.48], [6.112, 5.554, 23.908], [6.209, 6.293, 17.84], [4.83, 7.695, 17.689], [3.29, 2.949, 17.361], [7.552, 2.055, 22.385], [3.67, 2.052, 23.849], [3.672, 5.555, 23.85], [0.865, 5.553, 23.905], [10.217, 7.303, 23.485], [1.252, 3.749, 18.543], [9.0, 7.27, 19.763], [3.714, 7.3, 21.894], [6.868, 0.819, 17.861], [9.157, 0.078, 18.522], [8.962, 3.802, 21.902], [7.552, 5.555, 22.387], [6.111, 9.056, 23.907], [3.773, 10.302, 19.527], [3.814, 5.45, 15.246], [6.26, 8.756, 16.716], [7.993, 10.012, 13.065], [8.435, 1.953, 18.6], [9.082, 9.352, 14.951], [10.063, 1.911, 19.828], [5.191, 3.901, 18.904], [5.377, 10.17, 15.262], [7.457, 2.136, 20.113], [2.376, 6.373, 16.135], [8.969, 3.913, 18.774], [3.002, 8.66, 18.31], [0.865, 6.966, 17.436], [3.053, 9.965, 14.563], [7.664, 5.731, 20.24], [10.109, 2.009, 16.772], [1.46, 2.963, 16.822], [2.323, 0.798, 13.608], [8.258, 5.224, 12.461], [7.15, 2.949, 14.742], [5.835, 9.486, 13.209], [10.044, 0.588, 15.376], [4.172, 0.311, 17.15], [6.215, 4.642, 14.604], [8.273, 1.231, 14.822], [0.335, 0.708, 13.624]]}, "structure_after_r2SCAN": {"cell_angstrom": [10.5, 10.5, 29.0], "elements": "O O O Si O O Si O O Si Si Si O O Si Si O Si O Si O Si Si Si O O Si O Si O O O Si Si O O Si O O Si O O Si O O O O O O O O O O Si O Si Si O O Si O O O O O O O O Si O O O O Hf Hf O O O O O O O O Hf Hf O O Hf O O O Hf O O O O Hf Hf O O O O Hf O Hf O O O Hf O Hf Hf O O O O O Hf Hf Hf O O O Hf Hf O O Hf O Hf O O O Hf O Hf O O O O Hf O Hf O O Ca Ta O O O Ca O Ta O O O O O O Ta Ta O Ta O Ta O O O O", "tags": "0110111100111100010000100000110111010111101111010000110011100111100010102121122122212112121111111122221112222122121112211221221112222211211222111111111111111111111111111", "positions_angstrom": [[9.99, 1.163, 5.289], [7.152, 1.046, 10.874], [5.153, 6.933, 13.438], [6.334, 0.602, 7.079], [10.364, 8.208, 9.175], [9.019, 3.68, 14.457], [9.539, 4.876, 13.523], [0.595, 9.391, 11.252], [8.33, 4.993, 7.782], [7.31, 4.896, 9.046], [0.2, 1.663, 9.167], [4.099, 7.634, 9.693], [8.456, 9.395, 10.559], [0.267, 2.802, 10.326], [10.016, 8.405, 7.67], [2.273, 7.023, 6.899], [2.165, 5.665, 6.001], [8.182, 6.441, 11.48], [5.89, 4.426, 8.366], [10.462, 2.546, 6.079], [2.137, 4.033, 8.071], [7.879, 7.685, 5.856], [3.994, 3.248, 12.006], [8.198, 4.75, 6.165], [9.816, 9.944, 7.169], [5.176, 10.099, 6.527], [4.969, 8.501, 6.749], [7.59, 0.715, 6.061], [6.703, 2.61, 11.156], [7.512, 6.17, 10.002], [8.616, 7.689, 7.294], [5.084, 2.642, 10.966], [1.011, 3.963, 11.191], [9.883, 8.556, 10.638], [2.608, 6.528, 8.424], [7.474, 3.589, 10.09], [9.007, 10.452, 5.844], [3.568, 2.303, 13.276], [2.599, 3.463, 11.178], [7.932, 0.23, 9.734], [2.664, 0.276, 11.642], [3.49, 7.952, 6.305], [5.014, 5.385, 13.887], [9.625, 7.18, 11.384], [9.281, 0.969, 9.407], [1.758, 1.391, 15.324], [8.546, 9.016, 5.092], [0.368, 4.321, 12.632], [6.987, 0.029, 8.444], [0.841, 7.789, 6.949], [8.214, 6.169, 5.322], [1.482, 3.083, 5.718], [3.883, 5.923, 10.088], [5.75, 8.008, 12.396], [6.249, 7.796, 6.011], [5.566, 3.624, 6.967], [2.546, 5.206, 9.308], [7.301, 7.534, 12.228], [1.387, 0.538, 9.335], [2.477, 4.132, 6.486], [10.492, 2.224, 7.661], [7.031, 2.705, 12.722], [5.057, 8.011, 10.942], [2.835, 8.74, 9.854], [4.609, 4.615, 12.528], [5.664, 2.043, 7.279], [4.088, 3.887, 6.338], [4.992, 8.235, 8.338], [1.933, 9.954, 10.463], [6.736, 4.058, 5.918], [1.191, 5.272, 10.219], [9.41, 3.754, 5.735], [3.951, 0.058, 21.558], [7.461, 9.278, 18.02], [2.538, 5.315, 22.043], [2.528, 1.678, 20.018], [2.41, 9.048, 20.074], [9.159, 1.816, 23.522], [9.161, 8.812, 23.524], [2.77, 5.276, 19.954], [1.423, 0.065, 21.758], [6.674, 3.566, 21.758], [1.102, 8.816, 23.57], [2.594, 9.675, 16.419], [10.455, 0.064, 23.15], [7.174, 3.154, 16.774], [8.877, 7.745, 17.417], [2.54, 8.815, 22.043], [1.874, 0.257, 18.064], [9.16, 5.316, 23.525], [4.847, 1.533, 19.124], [7.073, 4.578, 18.348], [3.732, 7.898, 15.767], [1.397, 7.295, 14.721], [0.291, 5.808, 19.501], [0.588, 9.593, 16.043], [1.964, 7.045, 19.066], [5.346, 2.008, 17.25], [9.203, 7.059, 21.565], [3.909, 8.812, 23.516], [9.203, 0.06, 21.567], [1.101, 1.816, 23.571], [0.609, -0.062, 19.57], [3.377, 6.141, 17.638], [10.093, 7.711, 15.674], [6.675, 0.067, 21.757], [3.95, 3.562, 21.56], [1.422, 3.565, 21.755], [5.203, 7.065, 23.144], [0.243, 8.419, 19.4], [7.791, 8.816, 22.05], [2.538, 1.816, 22.042], [7.908, 8.59, 19.874], [6.349, 1.815, 23.571], [5.504, 9.068, 18.846], [5.736, 1.82, 15.138], [1.465, 4.447, 15.849], [5.202, 0.064, 23.143], [10.455, 3.564, 23.149], [10.244, 3.888, 19.74], [9.581, 6.21, 14.416], [1.424, 7.064, 21.757], [6.676, 7.066, 21.759], [3.44, 3.401, 19.366], [5.203, 3.564, 23.144], [6.35, 5.314, 23.572], [6.423, 6.296, 17.852], [4.956, 7.615, 17.448], [3.377, 2.785, 17.152], [7.79, 1.816, 22.049], [3.908, 1.813, 23.513], [3.91, 5.316, 23.514], [1.103, 5.314, 23.569], [10.455, 7.064, 23.149], [1.41, 3.53, 18.518], [9.22, 7.159, 19.402], [3.952, 7.06, 21.558], [7.068, 0.709, 17.467], [9.29, -0.092, 18.324], [9.2, 3.563, 21.567], [7.79, 5.316, 22.051], [6.349, 8.817, 23.571], [3.859, 10.312, 19.232], [3.821, 5.27, 14.929], [6.395, 8.595, 16.432], [7.988, 10.203, 12.88], [8.63, 1.747, 18.237], [9.199, 9.299, 14.627], [10.244, 1.825, 19.516], [5.281, 3.844, 18.533], [5.464, 10.024, 15.055], [7.663, 2.111, 19.74], [2.481, 6.3, 15.865], [9.119, 3.746, 18.158], [3.179, 8.588, 18.018], [1.045, 6.998, 17.156], [3.205, 9.989, 14.337], [8.149, 5.331, 19.904], [10.195, 1.849, 16.595], [1.528, 2.865, 16.745], [2.375, 0.835, 13.465], [8.447, 5.1, 12.296], [7.213, 2.927, 14.67], [5.91, 9.476, 12.987], [10.132, 0.523, 15.111], [4.259, 0.224, 16.898], [6.328, 4.654, 14.499], [8.349, 1.172, 14.655], [0.407, 0.731, 13.363]]}, "run_times": ["melt and quench of 2 cells with the learned potential PET-MAD, 64 runs (169 atoms): 2,121 to 4,996 s each on 4 vCPUs (AMD EPYC, Intel Xeon).", "r²SCAN relaxation, 128 runs (169 atoms): 104 to 1,045 s each on 16 vCPUs (AMD EPYC, Intel Xeon).", "HSE06 single point, 4 runs (169 atoms): 406 to 755 s each on 16 vCPUs (AMD EPYC)."]}